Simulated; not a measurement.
{"material": "amorphous SiO₂/largely crystalline HfO₂ with an oxide layer of 50% Al and 50% Po", "family": "dipole layers between amorphous silica and largely crystalline hafnia", "design": {"dopant": "Al", "codopant": "Po", "share": 50}, "added_cations_1e14_per_cm2": {"Al": 3.63, "Po": 3.63}, "method": "Learned potentials made this structure. NEP89 quenched the two films, and PET-MAD relaxed them, and then, with every mass set to 25 u, melted the middle of the stack at 5000 K, held it at 3200 K for 4.5 ps, cooled it to 1400 K in 9 ps and then to 100 K, and relaxed it. r²SCAN at 500 eV (PAW, Γ point, dipole correction) then relaxed it for up to 12 steps, towards 0.12 eV/Å. Atoms tagged 0 stayed where the potentials put them, and those tagged 2 moved as one body. The undoped stacks' and crystalline oxides' values were calculated beforehand in the DFT code, with the same PAW files. A threshold shift is the vacuum step of a blank, which is the same stack with a layer of HfO₂, less this stack's.", "check_against_measurements": "This method missed its check: for six elements, differences between mean shifts were 0.32 V off, where 0.25 was allowed and predicting no change gives 0.44. That supports a large change's direction, and not its size. The other quantities are unchecked. Measured with Al alone, in other stacks: +40 mV for each 10¹⁴/cm² (Suarez-Segovia et al., IEEE Electron Device Letters), and +0.12 V for 0.56 nm of its oxide (Zheng et al., IEEE Transactions on Electron Devices, 2022). No measured shift was compared for Po.", "limits": "There is no silicon channel, gate metal or fixed charge, and the layer was put at the interface by hand. The potentials have no explicit long-range electrostatics. PET-MAD's energies favour large dipoles more than r²SCAN's do, so it probably exaggerates differences between layers. The slab's free faces can set its gap. The melt's height is fixed by an assumed volume for each oxide, which the added thickness mostly repeats.", "note": "This is one small glass. Its step scatters from glass to glass by 0.6 to 1.2 V, depending on the layer, so only the mean of many is a prediction. A state's shares are as the DFT code divides it among the atoms, and another division would give other shares.", "zero_of_the_shifts": "The blank only adds HfO₂ to HfO₂, which should shift nothing, yet its vacuum step lies 0.26 ± 0.05 V from that of the stack with no layer, for an unknown cause. So the zero of these shifts is unsure by about that much, and those from the blank were mostly more negative than the measured ones.", "threshold_shift_of_all_cells_V": {"mean": -0.625, "standard_error": 0.078, "cells": 123, "mean_from_the_stack_with_no_layer": -0.358}, "r2SCAN": {"vacuum_step_hafnia_less_silica_eV": 0.138, "slab_gap_eV": 2.938, "highest_filled_state_shares": {"O": 0.95, "Si": 0.0, "Hf": 0.04, "Po": 0.0, "Al": 0.0}, "lowest_empty_state_shares": {"O": 0.47, "Si": 0.02, "Hf": 0.07, "Po": 0.42, "Al": 0.02}, "threshold_shift_V": -1.765, "largest_force_left_eV_per_angstrom": 0.115, "dopants": {"Al": {"effective_coordination_number": 4.05, "oxygen_bond_angstrom": 1.791, "share_of_its_oxygens_on_Si": 0.2, "share_of_its_oxygens_on_Hf": 0.67}, "Po": {"effective_coordination_number": 3.73, "oxygen_bond_angstrom": 2.078, "share_of_its_oxygens_on_Si": 0.38, "share_of_its_oxygens_on_Hf": 0.56}}, "Si_O_Si_bridges": 43, "oxygens_on_one_Si": 10, "O_O_bonds": 0}, "structure_from_the_learned_potentials": {"cell_angstrom": [10.5, 10.5, 29.0], "elements": "O O O Si O Si Si Si O O O O O O Si O Si Si O O O O O O Si O Si O O Si Si Si O Si O O O Si Si O O O O O O O O Si O O O Si O Si O O O O O O Si O Si O Si O Si O Si O Si O O O O O O O Hf O O O O O O Hf Hf Hf O Hf O Hf O O Hf O O O O O O O O O O Hf O O Hf O O O O Hf O Hf Hf O O O O Hf O Hf O O Hf O O O Hf Hf O O Hf Hf Hf Hf O Hf Hf O O Hf O O O O Po O O Al Al Al Po O Po Po O O O O O O O Al", "tags": "1010001111111110011110001100010101011111001110111010111000000010011100001121121121221222111112221212112112221122111122222121122111112122222122211111111111111111111111", "positions_angstrom": [[5.065, 7.558, 11.512], [4.009, 0.845, 5.736], [2.447, 1.558, 12.872], [4.506, 9.771, 5.851], [3.148, 3.468, 6.203], [2.521, 4.906, 6.8], [3.862, 4.953, 9.617], [9.116, 2.908, 9.306], [8.171, 1.877, 13.305], [8.928, 4.566, 10.877], [5.794, 0.913, 20.167], [1.314, 9.954, 11.707], [0.682, 5.732, 10.796], [8.999, 5.947, 13.051], [9.05, 1.063, 14.438], [4.399, 2.02, 8.096], [7.486, 9.611, 6.042], [3.886, 2.012, 9.649], [1.52, 5.958, 16.012], [2.716, 1.027, 10.178], [9.335, 0.223, 11.65], [7.993, 0.663, 5.901], [10.472, 0.589, 6.286], [8.596, 8.468, 5.628], [5.418, 0.157, 11.1], [7.381, 6.654, 10.926], [9.773, 7.464, 6.184], [3.448, 8.718, 5.14], [9.188, 4.302, 8.313], [2.579, 0.424, 11.702], [3.411, 1.947, 6.799], [8.014, 5.467, 11.856], [0.634, 7.739, 5.294], [1.551, 1.727, 14.254], [2.069, 1.305, 7.457], [4.061, 10.173, 11.905], [7.426, 3.729, 16.333], [10.272, 9.424, 11.785], [0.027, 4.283, 11.039], [8.13, 2.228, 10.5], [2.666, 6.396, 6.092], [0.243, 10.16, 8.681], [9.882, 8.513, 10.465], [3.413, 3.487, 10.091], [0.431, 3.744, 12.507], [9.349, 5.873, 6.111], [5.726, 9.808, 9.776], [1.847, 6.86, 10.832], [1.617, 7.848, 9.555], [8.902, 1.745, 8.179], [5.152, 1.704, 10.615], [9.834, 4.478, 6.825], [5.421, 5.231, 9.992], [8.102, 1.234, 11.796], [0.132, 3.052, 9.981], [1.863, 9.152, 6.98], [10.144, 7.732, 7.761], [6.03, 9.548, 5.27], [9.42, 3.087, 6.02], [0.948, 4.583, 6.974], [9.185, 1.55, 6.579], [3.348, 5.159, 8.157], [5.866, 6.813, 10.332], [7.209, 9.273, 7.605], [2.166, 7.961, 5.866], [6.77, 0.274, 11.938], [0.205, 8.549, 9.069], [6.844, 4.502, 12.435], [1.078, 0.036, 7.341], [4.611, 9.432, 7.449], [5.838, 8.989, 8.403], [5.655, 7.423, 8.792], [5.449, 0.846, 15.816], [5.163, 2.908, 14.075], [1.69, 4.358, 23.808], [8.444, 0.23, 19.207], [10.483, 6.228, 18.175], [4.129, 0.849, 23.858], [5.037, 9.504, 16.169], [0.82, 3.313, 17.648], [1.726, 2.611, 21.851], [1.975, 0.658, 15.353], [1.689, 0.858, 23.804], [6.942, 7.852, 23.809], [0.262, 0.835, 20.327], [5.567, 4.352, 22.335], [0.319, 4.354, 22.332], [8.235, 6.101, 23.432], [8.483, 8.352, 18.975], [1.212, 2.395, 19.537], [5.942, 2.333, 18.048], [4.358, 1.052, 18.345], [5.768, 4.461, 20.039], [4.132, 4.351, 23.859], [5.567, 0.85, 22.336], [9.38, 0.854, 23.86], [3.19, 7.281, 19.802], [1.728, 9.602, 21.85], [4.477, 4.722, 16.112], [9.383, 4.353, 23.858], [0.318, 7.856, 20.155], [0.04, 1.327, 13.877], [9.698, 2.606, 22.042], [8.502, 10.058, 14.62], [3.018, 1.76, 19.552], [8.233, 9.6, 23.434], [9.703, 9.606, 22.045], [4.45, 2.6, 22.045], [10.187, 9.792, 19.136], [6.896, 5.947, 14.826], [6.977, 6.103, 21.849], [9.701, 6.103, 22.039], [9.332, 7.04, 15.609], [9.32, 3.052, 17.092], [5.905, 7.76, 20.094], [2.547, 4.19, 16.794], [8.232, 2.603, 23.435], [4.452, 9.6, 22.042], [6.978, 9.597, 21.851], [6.942, 4.355, 23.805], [1.691, 7.851, 23.802], [5.559, 2.882, 16.071], [1.728, 6.099, 21.846], [5.156, 6.554, 15.436], [10.066, 8.544, 13.11], [4.452, 6.1, 22.042], [0.316, 0.856, 22.335], [8.619, 3.195, 18.95], [5.712, 9.867, 18.072], [2.926, 5.094, 18.545], [6.856, 9.595, 19.648], [6.848, 2.791, 19.732], [9.383, 7.851, 23.855], [3.642, 2.492, 16.988], [0.319, 7.852, 22.33], [5.57, 7.85, 22.335], [2.983, 6.1, 23.431], [2.982, 2.602, 23.433], [4.132, 7.85, 23.859], [1.562, 6.185, 19.745], [2.983, 9.599, 23.433], [6.975, 2.601, 21.852], [6.939, 0.851, 23.805], [4.736, 6.381, 19.125], [4.81, 7.186, 17.318], [4.199, 8.185, 14.506], [3.326, 10.058, 17.318], [7.705, 5.929, 17.648], [8.216, 8.114, 14.134], [0.655, 8.807, 17.162], [1.664, 3.336, 14.828], [3.894, 7.525, 12.848], [8.076, 5.418, 15.958], [1.648, 10.3, 16.827], [0.44, 5.128, 14.091], [6.564, 8.355, 15.628], [4.88, 4.107, 12.571], [8.712, 6.371, 19.316], [9.605, 4.462, 15.524], [0.708, 0.694, 18.02], [0.689, 4.35, 20.219], [3.167, 5.979, 10.588], [9.031, 1.535, 15.979], [2.222, 7.479, 12.271], [4.293, 5.845, 13.555], [0.33, 7.155, 16.664]]}, "structure_after_r2SCAN": {"cell_angstrom": [10.5, 10.5, 29.0], "elements": "O O O Si O Si Si Si O O O O O O Si O Si Si O O O O O O Si O Si O O Si Si Si O Si O O O Si Si O O O O O O O O Si O O O Si O Si O O O O O O Si O Si O Si O Si O Si O Si O O O O O O O Hf O O O O O O Hf Hf Hf O Hf O Hf O O Hf O O O O O O O O O O Hf O O Hf O O O O Hf O Hf Hf O O O O Hf O Hf O O Hf O O O Hf Hf O O Hf Hf Hf Hf O Hf Hf O O Hf O O O O Po O O Al Al Al Po O Po Po O O O O O O O Al", "tags": "1010001111111110011110001100010101011111001110111010111000000010011100001121121121221222111112221212112112221122111122222121122111112122222122211111111111111111111111", "positions_angstrom": [[5.081, 7.598, 11.493], [4.009, 0.845, 5.736], [2.502, 1.712, 12.785], [4.506, 9.771, 5.851], [3.148, 3.468, 6.203], [2.521, 4.906, 6.8], [3.897, 4.979, 9.608], [9.129, 2.915, 9.296], [8.208, 1.98, 13.209], [8.944, 4.612, 10.875], [5.852, 1.179, 20.061], [1.38, 10.023, 11.7], [0.695, 5.77, 10.604], [9.056, 6.08, 12.984], [9.112, 1.222, 14.364], [4.399, 2.02, 8.096], [7.486, 9.611, 6.042], [3.929, 2.041, 9.65], [1.578, 6.188, 15.879], [2.756, 1.057, 10.147], [9.394, 0.284, 11.573], [7.993, 0.663, 5.901], [10.472, 0.589, 6.286], [8.596, 8.468, 5.628], [5.46, 0.191, 11.088], [7.422, 6.738, 10.876], [9.773, 7.464, 6.184], [3.448, 8.718, 5.14], [9.188, 4.302, 8.313], [2.626, 0.511, 11.69], [3.411, 1.947, 6.799], [8.056, 5.563, 11.829], [0.634, 7.739, 5.294], [1.608, 1.94, 14.171], [2.069, 1.305, 7.457], [4.098, 10.242, 11.901], [7.5, 3.925, 16.283], [10.339, 9.491, 11.768], [0.048, 4.344, 10.997], [8.11, 2.276, 10.46], [2.666, 6.396, 6.092], [0.243, 10.16, 8.681], [9.952, 8.526, 10.477], [3.466, 3.516, 10.098], [0.533, 3.945, 12.469], [9.349, 5.873, 6.111], [5.73, 9.828, 9.762], [1.864, 6.88, 10.763], [1.675, 7.895, 9.498], [8.902, 1.745, 8.179], [5.202, 1.736, 10.602], [9.834, 4.478, 6.825], [5.452, 5.258, 9.982], [8.141, 1.27, 11.744], [0.131, 3.066, 9.983], [1.863, 9.152, 6.98], [10.144, 7.732, 7.761], [6.03, 9.548, 5.27], [9.42, 3.087, 6.02], [0.948, 4.583, 6.974], [9.185, 1.55, 6.579], [3.348, 5.159, 8.157], [5.89, 6.842, 10.328], [7.209, 9.273, 7.605], [2.166, 7.961, 5.866], [6.83, 0.279, 11.901], [0.23, 8.555, 9.059], [6.846, 4.658, 12.42], [1.078, 0.036, 7.341], [4.611, 9.432, 7.449], [5.838, 8.989, 8.403], [5.655, 7.423, 8.792], [5.459, 1.055, 15.786], [5.26, 3.033, 14.017], [1.77, 4.651, 23.695], [8.492, 0.523, 19.092], [10.54, 6.495, 18.08], [4.209, 1.142, 23.745], [5.054, 9.71, 16.126], [0.895, 3.581, 17.56], [1.805, 2.904, 21.738], [2.036, 0.854, 15.25], [1.769, 1.151, 23.691], [7.022, 8.145, 23.696], [0.332, 1.126, 20.207], [5.647, 4.645, 22.222], [0.398, 4.647, 22.219], [8.315, 6.394, 23.319], [8.548, 8.61, 18.92], [1.278, 2.706, 19.479], [5.99, 2.572, 17.972], [4.412, 1.285, 18.274], [5.855, 4.743, 19.912], [4.212, 4.644, 23.746], [5.646, 1.143, 22.223], [9.459, 1.146, 23.747], [3.278, 7.555, 19.691], [1.807, 9.895, 21.737], [4.562, 4.929, 16.025], [9.462, 4.646, 23.745], [0.397, 8.148, 20.04], [0.091, 1.547, 13.795], [9.778, 2.898, 21.929], [8.605, 10.209, 14.522], [3.062, 2.023, 19.444], [8.313, 9.893, 23.321], [9.783, 9.899, 21.932], [4.53, 2.893, 21.932], [10.233, 10.076, 19.054], [6.978, 6.166, 14.769], [7.057, 6.396, 21.736], [9.781, 6.396, 21.926], [9.412, 7.236, 15.525], [9.417, 3.213, 17.025], [5.996, 8.017, 19.968], [2.62, 4.414, 16.724], [8.312, 2.896, 23.322], [4.531, 9.892, 21.929], [7.058, 9.89, 21.738], [7.021, 4.648, 23.692], [1.771, 8.144, 23.689], [5.622, 3.098, 16.019], [1.808, 6.392, 21.733], [5.212, 6.764, 15.36], [10.135, 8.636, 13.092], [4.532, 6.393, 21.929], [0.396, 1.149, 22.222], [8.688, 3.481, 18.858], [5.766, 10.095, 17.983], [2.996, 5.346, 18.447], [6.925, 9.864, 19.559], [6.916, 3.056, 19.633], [9.463, 8.144, 23.742], [3.694, 2.726, 16.907], [0.398, 8.145, 22.217], [5.65, 8.143, 22.222], [3.062, 6.393, 23.318], [3.061, 2.895, 23.32], [4.211, 8.143, 23.746], [1.632, 6.491, 19.644], [3.063, 9.892, 23.32], [7.055, 2.894, 21.739], [7.018, 1.144, 23.692], [4.818, 6.638, 19.038], [4.849, 7.445, 17.215], [4.189, 8.323, 14.41], [3.346, 10.298, 17.268], [7.758, 6.218, 17.567], [8.264, 8.264, 14.103], [0.729, 9.04, 17.052], [1.746, 3.54, 14.735], [3.875, 7.597, 12.805], [8.125, 5.594, 15.926], [1.679, 10.545, 16.744], [0.478, 5.332, 14.056], [6.578, 8.591, 15.469], [4.915, 4.231, 12.561], [8.782, 6.629, 19.214], [9.67, 4.65, 15.48], [0.678, 0.972, 17.863], [0.744, 4.656, 20.11], [3.198, 6.005, 10.573], [9.05, 1.728, 15.882], [2.196, 7.479, 12.223], [4.298, 5.937, 13.516], [0.403, 7.391, 16.572]]}, "run_times": ["melt and quench of 2 cells with the learned potential PET-MAD, 64 runs (166 atoms): 2,505 to 5,119 s each on 4 vCPUs (AMD EPYC, Intel Xeon).", "r²SCAN relaxation, 127 runs (166 atoms): 404 to 3,787 s each on 16 vCPUs (AMD EPYC, Intel Xeon).", "HSE06 single point, 4 runs (166 atoms): 652 to 1,815 s each on 16 vCPUs (AMD EPYC, Intel Xeon)."]}